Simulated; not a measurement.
{"property": "adsorption energy", "adsorbate": "AlHMe2", "adsorbate_name": "hydridodimethylaluminium", "adsorbate_formula": "C2H7Al", "surface": "a free monolayer of MoS₂", "series": ["Adsorption of compounds of Al on a free monolayer of MoS₂, changing the ligands"], "definition": "The energy of the slab with one adsorbate, less those of the relaxed clean slab and the free adsorbate, so that a negative one means binding. It has no zero-point, thermal or spin–orbit term.", "method": "Plane-wave PAW DFT in our DFT code, with a dipole correction and Gaussian smearing of 0.01 eV, extrapolated to none. r²SCAN+rVV10 relaxed the slabs at a cutoff of 570 eV with a shifted 2×2 mesh. rev-vdW-DF2, RPBE-D3, HSE06-D3 and ωB97M-V are self-consistent single points on those structures, at 510 eV (570 for ωB97M-V). D3 is the dftd3 library's, with zero damping for RPBE and Becke–Johnson damping for HSE06. VASP 6.6.1 repeated the main single points at 600 eV, from two starts of the spins and with a free moment. The free adsorbate is in a box, at Γ, relaxed from a conformer that the learned potential OrbMol chose. Our DFT code's cutoffs are the middle of a smooth edge, and its single points have its search for lower electronic states. The slab's runs have no spin, and that with the adsorbate was tested for a magnetic state.", "slab": "The sheet has the bulk crystal's lattice, and one atom is held so that it can't drift. Its cell has 32 S and 16 Mo, and one adsorbate on one side, which is 0.72 per nm².", "search": "The learned potential PET-MAD with D3 proposed poses from 80 starts and 48 further moves. DFT took a few steps in 9 trials, and went on to relax 4. The search was for the whole molecule, and didn't look for its reactions, whose products may lie much lower. Starts were put in contact, so a barrier may lie between the gas and a structure here.", "known_errors": "Against 9 measured energies of hydrocarbons, N₂ and CO on graphite or graphene, r²SCAN+rVV10 passed our check. It missed them by 0.01 eV on average (3% of their mean), and changes between like cases by 0.02 eV (7%). The other methods' errors in the energies were 6% in rev-vdW-DF2 and 6% in RPBE-D3. None of those adsorbates had Al, so this case counts as unchecked. In 76 adsorptions of molecules on silicon and, less often, its oxide and nitride, mostly weak ones, the mean differences from our values corrected to CCSD(T) were 8% (0.05 eV) for r²SCAN+rVV10, 10% for rev-vdW-DF2, 12% for ωB97M-V, 15% for RPBE-D3 and 17% for HSE06-D3. In 70 random cases, two searches that were at least as thorough as this one differed by over 0.05 eV in five (by up to 1.2 eV, or about 50%), and in a sixth only one of them found a minimum with the molecule whole. So a lower structure is missed in a few per cent or more. In 25 cases, 1.3 to 2 times the area moved the energy by 0.02 eV on average (1%), and 0.19 at most. In 27 cases on nine crystalline faces, a slab half as thick again moved it by 0.01 eV on average (1%) and 0.08 at most, but on rutile TiO₂(110) the thickness moved it by up to 0.3 eV (12%).", "notes": ["The energies count from a single molecule, but its vapour can be largely dimers or larger clusters, from which it would bind less strongly."], "adsorption_energy_eV": {"r²SCAN+rVV10": -0.58, "rev-vdW-DF2": -0.54, "RPBE-D3": -0.62, "HSE06-D3": -0.79, "ωB97M-V": -0.6, "r²SCAN+rVV10 in VASP": -0.59}, "agreement": "The 5 functionals agree on the sign. They span 0.25 eV, or 43% of r²SCAN+rVV10's value.", "log10_of_the_desorption_rate_per_s": {"about": "Only an estimate, which takes the binding energy for the barrier. Its prefactor of 1e16 per second is assumed, and could be off by two or three powers of ten. Each 0.1 eV of error in the energy is about another, and r²SCAN+rVV10 mostly binds too strongly, so the true rate is probably higher, and may lie outside the range. A reaction may come first.", "150 °C": {"r²SCAN+rVV10": 9, "range_over_the_functionals": [7, 10]}, "300 °C": {"r²SCAN+rVV10": 11, "range_over_the_functionals": [9, 11]}}, "in_r²SCAN+rVV10": {"geometry": {"about": "A bond here is a distance within 0.4 Å of the sum of two covalent radii, or 0.3 Å with H.", "binding": "Its Al is bonded to 1 S of the surface.", "bonds_to_the_surface": {"adsorbate Al (which had bonds to 2 C and 1 H) to surface S (which had bonds to 3 Mo)": {"ang": [2.63], "bond_index_ICOBI": [0.36]}}, "height_of_its_lowest_Al_over_the_outermost_S_ang": 2.64, "its_most_changed_bonds_free_and_adsorbed_ang": {"Al–C": [[1.948, 1.96], [1.948, 1.96]], "Al–H": [[1.591, 1.601]]}, "angles_free_and_adsorbed_deg": {"at its bonded Al": [[118.6, 119.0, 122.4], [117.8, 118.1, 118.2]]}, "largest_move_in_the_slab_but_for_H_ang": {"S": 0.03}, "shortest_distance_to_its_periodic_images_ang": 8.25}, "parts_of_the_energy_eV": {"straining_the_slab": 0.01, "straining_the_adsorbate": 0.1, "joining_the_two_in_those_shapes": -0.69}, "rVV10's_term_within_the_whole_eV": -0.29, "bader_charges_e": {"net_on_the_adsorbate's_atoms": 0.05, "at_its_closest_bonds_before_and_after": {"adsorbate Al (which had bonds to 2 C and 1 H)": [2.32, 2.33], "surface S (which had bonds to 3 Mo)": [-0.66, -0.82]}}, "dipole_of_the_free_adsorbate_debye": 0.69, "shift_of_the_vacuum_level_on_adsorption_eV": 0.24, "structure": {"about": "In Å, from the slab's nearest atom, with z along the outward normal.", "cell_ang": [[12.693, 0.0, 0.0], [-6.346, 10.992, 0.0], [0.0, 0.0, 24.0]], "adsorbate": ["Al -0.10 -0.16 2.63", "H -0.91 -1.53 2.49", "C 1.80 -0.25 3.12", "H 1.83 -0.35 4.21", "H 2.36 0.66 2.87", "H 2.34 -1.10 2.70", "C -1.11 1.45 3.12", "H -0.59 2.39 2.89", "H -2.11 1.51 2.70", "H -1.23 1.42 4.21"], "nearest_atoms_of_the_slab": ["S 0.00 0.00 0.00", "S -1.60 -2.77 -0.01", "S -1.59 2.76 -0.01", "S 3.19 0.00 -0.01", "S 1.59 -2.76 0.00", "S -3.18 -0.01 0.00", "S 1.59 2.75 0.00", "S -4.76 2.74 -0.01", "S 4.76 -2.75 -0.01", "Mo -0.01 -1.85 -1.55"]}}, "orbital_levels_from_the_vacuum_eV": {"about": "A thin slab's edges differ from a thick crystal's, and may be those of either face. An empty level within 1.2 eV of the vacuum is left out.", "r²SCAN+rVV10": {"clean_slab_over_the_whole_zone": {"highest_filled": -6.16, "lowest_empty": -4.4}, "free_adsorbate": {"highest_filled": -6.74, "lowest_empty": -1.21}, "clean_slab_on_the_mesh": {"highest_filled": -6.19, "lowest_empty": -4.34}, "with_the_adsorbate_on_the_mesh": {"highest_filled": -6.38, "lowest_empty": -4.58, "shares_of_those_on_the_adsorbate": [0.07, 0.0]}}, "HSE06": {"clean_slab_over_the_whole_zone": {"highest_filled": -6.38, "lowest_empty": -4.23}, "free_adsorbate": {"highest_filled": -7.38, "lowest_empty": -1.21}, "clean_slab_on_the_mesh": {"highest_filled": -6.44, "lowest_empty": -4.16}, "with_the_adsorbate_on_the_mesh": {"highest_filled": -6.69, "lowest_empty": -4.44, "shares_of_those_on_the_adsorbate": [0.04, 0.0]}}}, "runs_below": "They are those on the slab with its adsorbate, and any that ran out of memory. The references' had like inputs, and are left out with their warnings. The first steps were stopped after six on purpose, which our DFT code can call a failure.", "run_times": ["search for poses with the learned potential PET-MAD-S 1.6.0 and D3 (58 atoms): 507 s on 16 vCPUs (Intel Xeon).", "r²SCAN+rVV10 first steps from several poses in our DFT code, 3 runs (58 atoms): 119 to 1,171 s each on 8 vCPUs (AMD EPYC, Intel Xeon).", "r²SCAN+rVV10 relaxation in our DFT code, 4 runs (58 atoms): 42 to 818 s each on 8 vCPUs (AMD EPYC, Intel Xeon).", "r²SCAN+rVV10 single point in our DFT code, 2 runs (58 atoms): 628 to 1,595 s each on 8 vCPUs (AMD EPYC, Intel Xeon).", "rev-vdW-DF2 and RPBE single points in our DFT code (58 atoms): 73 s on 8 vCPUs (Intel Xeon).", "HSE06 single point in our DFT code (58 atoms): 1,111 s on 8 vCPUs (AMD EPYC).", "run in our DFT code that needed more memory: 1,420 s on 8 vCPUs (Intel Xeon).", "ωB97M-V single point in our DFT code (58 atoms): 1,461 s on 16 vCPUs (AMD EPYC)."]}